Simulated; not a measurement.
{"material": "amorphous SiO₂/largely crystalline HfO₂ with an oxide layer of 75% Tc and 25% Nb", "family": "dipole layers between amorphous silica and largely crystalline hafnia", "design": {"dopant": "Nb", "codopant": "Tc", "share": 75}, "added_cations_1e14_per_cm2": {"Nb": 1.81, "Tc": 5.44}, "method": "Learned potentials made this structure. NEP89 quenched the two films, and PET-MAD relaxed them, and then, with every mass set to 25 u, melted the middle of the stack at 5000 K, held it at 3200 K for 4.5 ps, cooled it to 1400 K in 9 ps and then to 100 K, and relaxed it. r²SCAN at 500 eV (PAW, Γ point, dipole correction) then relaxed it for up to 12 steps, towards 0.12 eV/Å. Atoms tagged 0 stayed where the potentials put them, and those tagged 2 moved as one body. The undoped stacks' and crystalline oxides' values were calculated beforehand in the DFT code, with the same PAW files. A threshold shift is the vacuum step of a blank, which is the same stack with a layer of HfO₂, less this stack's. In trials with Tc alone, no chain of bonds joined the silica to the hafnia in 8 of 11 cells. The shift of such a cell is that of two separate faces with the oxide between them, and not of a bonded gate stack.", "check_against_measurements": "This method missed its check: for six elements, differences between mean shifts were 0.32 V off, where 0.25 was allowed and predicting no change gives 0.44. That supports a large change's direction, and not its size. The other quantities are unchecked. No measured shift was compared for Nb. No measured shift was compared for Tc.", "limits": "There is no silicon channel, gate metal or fixed charge, and the layer was put at the interface by hand. The potentials have no explicit long-range electrostatics. PET-MAD's energies favour large dipoles more than r²SCAN's do, so it probably exaggerates differences between layers. The slab's free faces can set its gap. The melt's height is fixed by an assumed volume for each oxide, which the added thickness mostly repeats.", "note": "This is one small glass. Its step scatters from glass to glass by 0.6 to 1.2 V, depending on the layer, so only the mean of many is a prediction. A state's shares are as the DFT code divides it among the atoms, and another division would give other shares.", "zero_of_the_shifts": "The blank only adds HfO₂ to HfO₂, which should shift nothing, yet its vacuum step lies 0.26 ± 0.05 V from that of the stack with no layer, for an unknown cause. So the zero of these shifts is unsure by about that much, and those from the blank were mostly more negative than the measured ones.", "left_out_of_the_mean_because": "the gap was under 0.2 eV", "r2SCAN": {"vacuum_step_hafnia_less_silica_eV": -0.109, "slab_gap_eV": 0.07, "highest_filled_state_shares": {"O": 0.96, "Si": 0.0, "Hf": 0.04, "Tc": 0.0, "Nb": 0.0}, "lowest_empty_state_shares": {"O": 0.51, "Si": 0.0, "Hf": 0.01, "Tc": 0.49, "Nb": 0.0}, "threshold_shift_V": -0.842, "largest_force_left_eV_per_angstrom": 0.094, "dopants": {"Nb": {"effective_coordination_number": 4.95, "oxygen_bond_angstrom": 1.949, "share_of_its_oxygens_on_Si": 0.0, "share_of_its_oxygens_on_Hf": 1.0}, "Tc": {"effective_coordination_number": 3.9, "oxygen_bond_angstrom": 1.717, "share_of_its_oxygens_on_Si": 0.0, "share_of_its_oxygens_on_Hf": 0.35}}, "Si_O_Si_bridges": 48, "oxygens_on_one_Si": 0, "O_O_bonds": 0}, "structure_from_the_learned_potentials": {"cell_angstrom": [10.5, 10.5, 32.0], "elements": "O O O O Si O O Si O O O Si O O Si O O Si O O O O O O O O O O Si O Si O Si O O Si O Si O O O O Si O Si O O Si O O Si Si Si O O Si O O O O O Si Si O Si Si O Si Si Si O O O O O O O O O O Hf Hf Hf Hf Hf O Hf O O Hf Hf O O O O O O O O Hf O O O Hf Hf O Hf O O Hf Hf O Hf O O Hf O O O O O O Hf O O Hf Hf Hf O O Hf Hf Hf O Hf O O O O O O O O O O O O O O O Tc O O O Tc O O O Nb O O O Tc O O O O O Nb O O O Tc O O Tc O Tc", "tags": "0100001010110000100011001011011001110111011010101010100011111110001101102121212122212111221212222211221212211112222121111221121121112222111112211111111111111111111111111111111111", "positions_angstrom": [[1.927, 1.31, 7.769], [8.403, 8.287, 12.259], [3.949, 4.829, 5.998], [0.362, 1.265, 5.648], [1.901, 1.433, 6.137], [4.692, 8.739, 5.514], [6.695, 6.319, 12.445], [2.369, 4.428, 6.128], [1.26, 1.391, 12.182], [0.579, 6.617, 7.572], [1.02, 6.508, 11.775], [5.59, 5.355, 11.76], [9.398, 4.539, 7.349], [5.057, 4.369, 8.199], [8.849, 8.543, 6.194], [2.846, 0.21, 5.622], [0.988, 9.16, 12.104], [0.757, 1.27, 8.886], [10.086, 7.746, 5.473], [2.122, 8.178, 5.993], [9.419, 0.256, 11.975], [9.11, 5.627, 11.932], [7.41, 8.107, 5.561], [7.438, 3.297, 8.574], [5.357, 2.615, 10.134], [5.612, 6.641, 6.808], [4.969, 7.85, 9.569], [2.578, 7.991, 10.394], [5.364, 5.053, 6.768], [0.6, 3.948, 11.99], [4.531, 2.701, 11.533], [6.166, 9.104, 7.632], [8.04, 3.655, 7.097], [3.007, 3.135, 11.269], [0.045, 5.152, 9.685], [8.926, 8.193, 9.36], [9.86, 1.13, 8.081], [0.491, 0.104, 11.59], [4.575, 1.188, 12.114], [0.868, 2.582, 9.82], [2.357, 2.89, 5.575], [8.309, 9.578, 9.946], [8.041, 6.803, 11.671], [6.804, 4.389, 6.287], [1.449, 2.761, 11.331], [1.598, 4.3, 7.584], [4.536, 8.978, 11.908], [5.981, 8.136, 6.324], [6.789, 10.397, 11.937], [1.528, 5.65, 5.373], [5.251, 10.37, 11.443], [9.491, 1.085, 6.494], [6.078, 3.79, 9.304], [8.904, 10.156, 6.042], [3.611, 9.394, 7.82], [0.962, 7.053, 6.055], [5.177, 3.921, 12.426], [10.44, 8.018, 9.925], [8.022, 7.019, 10.041], [0.815, 0.074, 9.976], [6.32, 4.98, 10.359], [8.214, 9.761, 11.565], [4.078, 7.748, 10.92], [8.875, 8.168, 7.768], [4.966, 9.235, 8.711], [0.256, 5.11, 8.087], [4.267, 6.288, 11.588], [0.058, 5.298, 11.311], [3.306, 9.262, 6.221], [1.11, 7.937, 11.041], [5.132, 10.414, 9.807], [8.444, 2.309, 6.274], [2.562, 6.623, 26.564], [2.581, 0.31, 22.979], [2.558, 1.374, 26.567], [5.306, 8.042, 15.402], [6.06, 9.063, 26.623], [7.934, 3.228, 21.081], [4.307, 1.413, 24.613], [5.389, 8.319, 22.316], [9.56, 5.252, 25.093], [4.31, 2.666, 26.197], [0.811, 7.915, 26.195], [4.246, 6.747, 22.527], [7.809, 7.916, 26.195], [0.867, 0.369, 21.014], [1.067, 6.65, 22.47], [9.52, 0.239, 22.859], [7.809, 1.416, 24.612], [0.81, 2.665, 26.196], [0.812, 1.736, 22.501], [2.561, 9.064, 26.627], [2.815, 7.18, 21.002], [0.812, 4.137, 24.807], [0.806, 1.415, 24.611], [2.56, 3.815, 26.625], [9.559, 6.62, 26.565], [7.807, 6.666, 24.61], [5.771, 5.398, 22.901], [2.301, 9.348, 21.548], [6.058, 6.622, 26.565], [9.56, 3.811, 26.618], [2.559, 8.102, 23.109], [2.562, 0.002, 25.098], [7.835, 1.734, 22.527], [6.06, 1.373, 26.567], [6.06, 5.252, 25.094], [2.861, 9.178, 19.508], [2.585, 5.418, 22.95], [7.094, 7.02, 19.592], [6.113, 9.64, 21.143], [7.81, 9.389, 24.807], [6.06, 0.002, 25.097], [9.561, 9.06, 26.618], [6.061, 3.814, 26.622], [6.198, 4.349, 21.257], [4.308, 6.663, 24.608], [6.476, 4.238, 18.776], [0.39, 8.426, 21.626], [7.804, 0.454, 20.924], [5.29, 6.141, 20.408], [4.31, 4.137, 24.808], [4.31, 7.914, 26.195], [7.891, 8.466, 20.664], [6.55, 4.83, 15.997], [7.81, 2.666, 26.196], [9.558, 9.805, 20.996], [3.813, 0.272, 18.805], [4.31, 9.387, 24.808], [7.042, 7.697, 17.465], [4.38, 1.698, 22.487], [3.606, 7.13, 19.2], [9.562, 0.002, 25.095], [0.814, 9.388, 24.808], [2.56, 5.252, 25.095], [7.81, 4.138, 24.806], [0.638, 3.211, 20.878], [4.417, 3.371, 17.01], [7.6, 10.174, 17.9], [2.586, 2.709, 22.279], [5.419, 8.498, 19.494], [9.56, 1.37, 26.568], [0.809, 6.663, 24.61], [1.434, 6.94, 18.608], [0.238, 4.342, 18.382], [3.415, 5.938, 15.124], [4.274, 0.262, 20.921], [9.807, 5.462, 22.98], [8.997, 6.617, 18.639], [2.112, 0.158, 17.449], [7.235, 1.387, 18.122], [2.682, 8.481, 14.435], [7.91, 5.603, 20.818], [7.348, 9.665, 15.344], [5.556, 4.57, 17.323], [6.078, 0.317, 22.899], [4.469, 3.253, 20.894], [2.822, 1.999, 19.17], [2.589, 3.443, 20.307], [2.95, 4.995, 19.461], [5.749, 1.347, 19.085], [0.05, 6.129, 16.419], [0.413, 10.219, 17.391], [10.056, 0.989, 16.707], [5.02, 10.121, 17.147], [9.606, 2.852, 22.803], [0.25, 5.736, 20.748], [0.236, 8.906, 16.366], [9.549, 4.448, 21.42], [3.125, 7.952, 17.139], [6.912, 2.102, 16.637], [10.16, 9.82, 18.942], [6.427, 9.1, 16.606], [4.795, 6.115, 17.694], [6.088, 2.802, 22.711], [0.061, 5.999, 18.091], [8.554, 2.16, 18.796], [3.585, 7.567, 15.509]]}, "structure_after_r2SCAN": {"cell_angstrom": [10.5, 10.5, 32.0], "elements": "O O O O Si O O Si O O O Si O O Si O O Si O O O O O O O O O O Si O Si O Si O O Si O Si O O O O Si O Si O O Si O O Si Si Si O O Si O O O O O Si Si O Si Si O Si Si Si O O O O O O O O O O Hf Hf Hf Hf Hf O Hf O O Hf Hf O O O O O O O O Hf O O O Hf Hf O Hf O O Hf Hf O Hf O O Hf O O O O O O Hf O O Hf Hf Hf O O Hf Hf Hf O Hf O O O O O O O O O O O O O O O Tc O O O Tc O O O Nb O O O Tc O O O O O Nb O O O Tc O O Tc O Tc", "tags": "0100001010110000100011001011011001110111011010101010100011111110001101102121212122212111221212222211221212211112222121111221121121112222111112211111111111111111111111111111111111", "positions_angstrom": [[1.927, 1.31, 7.769], [8.399, 8.276, 12.247], [3.949, 4.829, 5.998], [0.362, 1.265, 5.648], [1.901, 1.433, 6.137], [4.692, 8.739, 5.514], [6.694, 6.307, 12.439], [2.369, 4.428, 6.128], [1.257, 1.383, 12.183], [0.579, 6.617, 7.572], [1.008, 6.506, 11.777], [5.59, 5.346, 11.751], [9.398, 4.539, 7.349], [5.057, 4.369, 8.199], [8.849, 8.543, 6.194], [2.846, 0.21, 5.622], [0.984, 9.157, 12.1], [0.757, 1.27, 8.886], [10.086, 7.746, 5.473], [2.122, 8.178, 5.993], [9.415, 0.244, 11.964], [9.104, 5.614, 11.918], [7.41, 8.107, 5.561], [7.438, 3.297, 8.574], [5.353, 2.614, 10.133], [5.612, 6.641, 6.808], [4.964, 7.85, 9.566], [2.57, 7.977, 10.393], [5.364, 5.053, 6.768], [0.599, 3.941, 11.993], [4.531, 2.697, 11.532], [6.166, 9.104, 7.632], [8.04, 3.655, 7.097], [3.005, 3.125, 11.27], [0.052, 5.147, 9.684], [8.918, 8.189, 9.359], [9.86, 1.13, 8.081], [0.487, 0.1, 11.583], [4.58, 1.186, 12.114], [0.866, 2.576, 9.825], [2.357, 2.89, 5.575], [8.292, 9.57, 9.94], [8.037, 6.79, 11.661], [6.804, 4.389, 6.287], [1.448, 2.753, 11.336], [1.598, 4.3, 7.584], [4.53, 8.975, 11.898], [5.981, 8.136, 6.324], [6.785, 10.38, 11.943], [1.528, 5.65, 5.373], [5.251, 10.367, 11.44], [9.491, 1.085, 6.494], [6.076, 3.784, 9.3], [8.904, 10.156, 6.042], [3.611, 9.394, 7.82], [0.962, 7.053, 6.055], [5.176, 3.918, 12.423], [10.43, 8.018, 9.928], [8.011, 7.012, 10.032], [0.817, 0.069, 9.972], [6.316, 4.978, 10.352], [8.209, 9.751, 11.558], [4.071, 7.744, 10.913], [8.875, 8.168, 7.768], [4.966, 9.235, 8.711], [0.256, 5.11, 8.087], [4.271, 6.289, 11.591], [0.058, 5.289, 11.31], [3.306, 9.262, 6.221], [1.101, 7.932, 11.04], [5.133, 10.415, 9.806], [8.444, 2.309, 6.274], [3.001, 6.368, 26.371], [3.052, 0.048, 22.757], [2.997, 1.119, 26.374], [5.521, 7.771, 15.02], [6.499, 8.808, 26.43], [8.369, 2.996, 20.87], [4.746, 1.158, 24.42], [5.714, 8.11, 22.056], [10.0, 4.997, 24.9], [4.749, 2.412, 26.004], [1.25, 7.66, 26.002], [4.653, 6.503, 22.365], [8.248, 7.661, 26.001], [1.309, 0.12, 20.822], [1.473, 6.398, 22.282], [9.961, -0.015, 22.659], [8.248, 1.161, 24.419], [1.25, 2.41, 26.002], [1.275, 1.485, 22.315], [3.0, 8.809, 26.433], [3.24, 6.942, 20.813], [1.251, 3.882, 24.614], [1.245, 1.16, 24.418], [3.0, 3.56, 26.431], [9.998, 6.365, 26.372], [8.246, 6.411, 24.417], [6.204, 5.177, 22.705], [2.721, 9.079, 21.358], [6.498, 6.367, 26.372], [10.0, 3.556, 26.425], [2.955, 7.838, 22.921], [3.002, -0.253, 24.905], [8.278, 1.492, 22.331], [6.499, 1.118, 26.374], [6.499, 4.997, 24.901], [3.347, 8.945, 19.315], [3.003, 5.164, 22.722], [7.575, 6.777, 19.428], [6.566, 9.401, 20.941], [8.249, 9.134, 24.614], [6.499, -0.253, 24.904], [10.0, 8.805, 26.425], [6.5, 3.559, 26.428], [6.634, 4.129, 21.097], [4.747, 6.408, 24.415], [6.995, 4.216, 18.374], [0.824, 8.168, 21.407], [8.249, 0.226, 20.706], [5.712, 5.881, 20.165], [4.749, 3.882, 24.614], [4.749, 7.659, 26.002], [8.333, 8.219, 20.52], [6.795, 4.649, 15.595], [8.25, 2.412, 26.002], [9.998, 9.568, 20.82], [4.207, 0.099, 18.634], [4.749, 9.132, 24.615], [7.375, 7.418, 17.002], [4.844, 1.452, 22.303], [4.078, 6.885, 19.062], [10.001, -0.253, 24.902], [1.253, 9.133, 24.615], [3.0, 4.997, 24.901], [8.249, 3.883, 24.613], [1.107, 2.976, 20.704], [4.871, 3.114, 16.858], [7.983, 9.848, 17.445], [3.056, 2.466, 22.102], [5.927, 8.226, 19.252], [10.0, 1.115, 26.374], [1.248, 6.408, 24.417], [1.862, 6.694, 18.4], [0.521, 4.186, 18.158], [3.598, 5.573, 14.998], [4.809, 0.096, 20.65], [10.232, 5.197, 22.781], [9.394, 6.555, 18.385], [2.543, -0.056, 17.251], [7.665, 1.07, 17.704], [2.824, 8.029, 14.13], [8.322, 5.378, 20.626], [7.622, 9.373, 14.943], [5.928, 4.414, 17.014], [6.531, 0.066, 22.69], [4.939, 3.019, 20.676], [3.212, 1.769, 19.01], [3.05, 3.231, 20.155], [3.378, 4.776, 19.29], [6.155, 1.107, 18.619], [0.472, 5.981, 16.191], [0.831, 10.047, 17.17], [10.513, 0.832, 16.467], [5.423, 9.772, 16.833], [10.058, 2.592, 22.594], [0.647, 5.494, 20.534], [0.636, 8.733, 16.15], [9.999, 4.179, 21.226], [3.395, 7.757, 16.817], [7.411, 1.817, 16.225], [10.581, 9.662, 18.714], [6.682, 8.738, 16.164], [5.063, 5.92, 17.37], [6.535, 2.568, 22.531], [0.447, 5.843, 17.863], [8.927, 1.827, 18.484], [3.774, 7.224, 15.238]]}, "run_times": ["melt and quench of 2 cells with the learned potential PET-MAD, 64 runs (178 atoms): 2,289 to 5,426 s each on 4 vCPUs (AMD EPYC, Intel Xeon).", "r²SCAN relaxation, 127 runs (178 atoms): 216 to 880 s each on 16 vCPUs (AMD EPYC, Intel Xeon).", "HSE06 single point, 4 runs (178 atoms): 954 to 1,669 s each on 16 vCPUs (AMD EPYC, Intel Xeon)."]}